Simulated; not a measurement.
{"step": "Si• + H₂ → Si–H + H", "site": "a dangling bond on Si, backed by two O and one Ge", "place": "1.1 Å into the amorphous SiO₂ from interface 2, Ge(001) under SiO₂", "stack": "SiO₂ on Ge(001)", "series": ["a molecule that passivates one dangling bond and frees an H atom (at H101, a dangling bond on Si, backed by two O and one Ge) in a stack of SiO₂ on Ge(001), by the molecule", "the step X• + H₂ → X–H + H (X is the site's own atom), at the dangling bonds in a stack of SiO₂ on Ge(001)"], "model": "The clean cell has 201 atoms and is 11.4 × 11.4 Å in the plane. It repeats 17 Å of Ge and 12 Å of amorphous SiO₂, with no vacuum. In the plane the Ge has r²SCAN's lattice constant (a = 5.677 Å). The film is one small, fully bonded network of about 2.2 g/cm³, which stands in for the glass. The channel's atoms with one, two and three bonds to O number 2, 5 and 0 at interface 1, and 2, 6 and 0 at interface 2. The cell is one of 48 networks that were annealed by switching bonds under a model of springs, with four H atoms on chosen sorts of site. The learned potential PET-MAD relaxed the lowest, and r²SCAN chose among eight for a low energy, a clean gap, a small field in the channel and a usual density. The cell was aged until 47 anneals and pushes with PET-MAD proposed nothing that r²SCAN put 0.01 eV lower. r²SCAN then relaxed its atoms and its period. A real interface has many local structures, and this is only one.", "method": "Plane-wave PAW DFT in our DFT code, with waves that fade out about a cutoff of 510 eV and end at 561, the one k-point (¼, ¼, ¼) and 0.01 eV of Gaussian smearing. A model of springs sketched routes for this step, with its possible partners and the sides from which they meet. PET-MAD and another learned potential followed those, and proposed 5 routes. The meta-GGA r²SCAN took a single point at each one's top, and relaxed the ends of each, with all atoms free in a fixed lattice. It ran a climbing-image nudged elastic band of five inner images on 3 of them, and the one with about the lowest top is given, with a preference for the named bonds and for low ends. The screened hybrid HSE06 then relaxed that route's ends and band again. The values in the double range-separated hybrid HISS and the long-range corrected hybrid LC-ωPBE are single points on HSE06's structures. The values in r²SCAN+rVV10 and the GGA RPBE are single points on r²SCAN's structures. The periodic images of each stage's fitted dipole are removed by this study's own model of layered dielectrics. Every functional's start, top and end were solved with a search for lower electronic states. This is one step at one site of one model, and another mechanism can be lower. The energies have no vibrations, tunnelling or temperature.", "known_errors": "Against 10 measured activation energies of H₂'s reaction with dangling bonds and of the H's loss, with zero-point terms, HSE06 was 0.35 eV off on average (16% of their size). That missed our marks, but beat predicting no change between like cases. The others' mean misses were: HISS 0.36 eV (17%), r²SCAN 0.39 eV (18%). At the Si and Ge of a channel, its barriers counted from H₂ in the gas were on average 0.33 eV too low (21%), and its energies to free an H atom 0.48 eV too high (18%). Some of the measured barriers count from H₂ dissolved in the oxide, which could move that first error by 0.1 eV (6%) either way. Those are all in Si, SiGe, SiC or SiO₂, and no other material's, passivant's or step's energy was checked. In 162 cases drawn at random, a wider search from another seed found a top over 0.1 eV lower in r²SCAN for 11, by up to 1.05 eV (65% of its barrier). In 124 cases, VASP's r²SCAN barrier on the same structures differed by 0.01 eV on average (0.9%). A site alone was relaxed once from the clean stack's structure, with no search for lower forms. ", "notes": ["In HSE06 and r²SCAN the step between the relaxed ends differs from its name, as Ge8–Si100 also breaks and Si100–O184 also breaks.", "In HSE06 and r²SCAN the H that is given off ends bonded to Si100, and not as a free atom.", "In r²SCAN the program warned that an end may lie above its minimum, which would make the barrier from it too low.", "In r²SCAN the path dips at least 0.06 eV under its start on that side of the top, so the barrier from that dip is higher."], "conventions": "The reaction energy is the end's less the start's. Each is this route's own local minimum, with the reactants or the products side by side, and their lowest form can lie well under it. Atoms keep their numbers in the clean stack, but for added ones and the site's own H, which follow those, and z runs across the layers. Each near atom is given in one periodic image, so a bond may cross the cell's edge. An IAO charge is an atom's charge in our DFT code's intrinsic atomic orbitals.", "bonds_in_HSE06": {"broken": ["Ge8–Si100", "Si100–O184", "H202–H203"], "formed": ["Si100–H202", "Si100–H203"]}, "reverse_barrier_eV": {"HSE06": 1.42, "HISS": 1.45, "LC-ωPBE": 1.47, "r²SCAN": 1.4, "r²SCAN+rVV10": 1.39, "RPBE": 1.42}, "reaction_energy_between_the_separated_parts_eV": {"HSE06": 0.77, "HISS": 0.65, "LC-ωPBE": 0.63, "r²SCAN": 0.9, "r²SCAN+rVV10": 0.87, "RPBE": 1.04}, "agreement_of_the_functionals": {"spread_of_the_barrier": "0.45 eV, or 28% of HSE06's barrier", "all_give_the_reaction_energy_one_sign": false}, "paths": {"HSE06": {"distance_along_it_angstrom": [0.0, 1.97, 3.67, 5.35, 7.38, 8.71, 11.32], "uncorrected_energy_eV": [0.0, 0.01, 0.01, 0.04, 0.85, 1.61, 0.19], "lengths_angstrom": {"Ge8–Si100": [2.4, 2.37, 2.39, 2.4, 2.38, 2.37, 3.06], "Si100–O184": [1.66, 1.59, 1.65, 1.67, 3.21, 4.06, 4.4], "Si100–H202": [3.44, 2.93, 3.37, 3.21, 2.85, 1.53, 1.46], "Si100–H203": [3.33, 3.59, 3.43, 3.08, 3.11, 2.51, 1.49], "H202–H203": [0.75, 0.74, 0.75, 0.74, 0.74, 1.32, 2.38]}}, "r²SCAN": {"distance_along_it_angstrom": [0.0, 1.86, 4.4, 6.45, 7.9, 9.55, 11.2], "uncorrected_energy_eV": [0.0, -0.06, 0.84, 0.95, 1.62, 1.18, 0.22], "lengths_angstrom": {"Ge8–Si100": [2.4, 2.37, 2.38, 2.4, 2.37, 2.48, 3.08], "Si100–O184": [1.66, 1.59, 2.6, 3.94, 4.05, 4.21, 4.41], "Si100–H202": [3.45, 3.21, 2.91, 2.34, 1.53, 1.47, 1.46], "Si100–H203": [3.35, 3.19, 3.31, 2.76, 2.53, 1.74, 1.49], "H202–H203": [0.74, 0.74, 0.74, 0.75, 1.36, 2.15, 2.38]}}}, "hydrogen's_vibrations_in_r²SCAN": {"moving_atoms_with_all_others_held": ["H202", "H203"], "harmonic_modes_per_cm": {"start": [33, 122, 191, 222, 318, 4386], "top": ["787i", 265, 462, 627, 806, 1845], "end": [528, 725, 889, 956, 2149, 2352], "H₂ in the gas": [4437]}, "zero_point_energy_to_add_eV": {"barrier": {"H": -0.078, "D": -0.056}, "reverse_barrier": {"H": -0.223, "D": -0.158}, "reaction_energy": {"H": 0.144, "D": 0.102}}}, "electrons_in_HSE06": {"gap of Ge, eV": 0.67, "start": {"iao_charges": {"H202": 0.01, "H203": 0.0, "Si100": 1.48}, "hirshfeld_spins": {"Ge5": 0.17, "Ge4": 0.14, "Ge10": 0.11, "Ge13": 0.1}, "localised orbitals over the valence edge of Ge": [{"eV": -0.02, "spin": "up", "filling": 1.0, "largest_shares": {"Ge5": 0.13, "Ge4": 0.11, "Ge10": 0.1, "Ge13": 0.09}}]}, "top": {"iao_charges": {"H202": -0.11, "H203": -0.03, "Si100": 1.18}, "hirshfeld_spins": {"H203": 0.56, "Si100": 0.15}, "localised orbitals over the valence edge of Ge": [{"eV": -0.66, "spin": "up", "filling": 1.0, "largest_shares": {"H203": 0.32, "H202": 0.14, "Si100": 0.08, "Ge8": 0.07}}]}, "end": {"iao_charges": {"H202": -0.16, "H203": -0.15, "Si100": 1.25}, "hirshfeld_spins": {"Ge8": 0.38, "Ge14": 0.09, "Ge11": 0.08}, "localised orbitals over the valence edge of Ge": [{"eV": -0.03, "spin": "up", "filling": 1.0, "largest_shares": {"Ge8": 0.3, "Ge14": 0.09, "Ge11": 0.08, "H203": 0.07}}]}}, "ends_in_HSE06": {"start": [{"atom": "H202", "bonds_angstrom": {"H203": 0.745}}, {"atom": "H203", "bonds_angstrom": {"H202": 0.745}}, {"atom": "Si100", "bonds_angstrom": {"O140": 1.592, "O150": 1.599, "O184": 1.659, "Ge8": 2.397}, "bond_angles_degrees": [101.0, 104.3, 106.4, 111.9, 113.6, 119.7]}], "end": [{"atom": "H202", "bonds_angstrom": {"Si100": 1.457}}, {"atom": "H203", "bonds_angstrom": {"Si100": 1.486}}, {"atom": "Si100", "bonds_angstrom": {"H202": 1.457, "H203": 1.486, "O140": 1.626, "O150": 1.628}, "bond_angles_degrees": [107.7, 107.7, 108.8, 109.8, 111.0, 111.7]}]}, "near_atoms_in_HSE06_angstrom": {"start": {"H203": [0.49, -1.03, 1.3], "H202": [0.54, -1.54, 1.84], "O188": [2.05, -0.1, -1.19], "Si100": [-2.28, 0.27, 2.61], "O133": [0.74, -2.4, -1.04], "O192": [-2.42, -1.14, -0.84], "O140": [-2.38, 0.63, 1.07], "O185": [2.23, 1.68, 0.69], "Si113": [-2.83, 0.36, -0.45], "Si106": [3.06, 0.59, -0.17], "Si118": [2.15, 1.96, 2.29], "O190": [3.66, -0.54, 0.82], "O145": [0.67, 2.0, 2.93], "Ge8": [-0.31, 0.83, 3.85], "O150": [-2.36, -1.31, 2.86], "Si130": [-0.05, -3.78, -1.28], "O168": [-1.64, -3.57, -1.31], "Si125": [-2.9, -2.6, -1.26], "O132": [2.9, 0.69, 3.01], "O183": [-1.82, -4.05, 1.49], "O143": [0.24, -4.8, -0.05], "O187": [3.61, -1.87, 3.06], "O135": [-3.84, -3.22, -0.06], "O155": [1.38, -3.58, 3.48], "Si116": [-3.45, -3.99, 1.34], "Ge3": [2.49, -2.46, 4.3], "Ge7": [-3.18, -2.43, 3.95], "O184": [-3.5, 1.11, 3.37], "Ge5": [-3.38, 3.0, 4.23], "Ge4": [-5.28, 0.8, 4.18]}, "top, those over 0.1 Å from the start": {"H203": [0.0, 0.0, 0.0], "H202": [-0.32, -0.75, 1.05], "O188": [2.1, -0.04, -1.29], "Si100": [-1.36, -0.33, 2.08], "O192": [-2.44, -1.06, -0.9], "O140": [-2.5, 0.45, 1.23], "Si113": [-2.88, 0.39, -0.36], "O145": [0.77, 2.13, 3.02], "Ge8": [-0.21, 0.84, 3.8], "O150": [-1.94, -1.46, 3.05], "O168": [-1.6, -3.48, -1.33], "O187": [3.42, -1.96, 2.9], "O155": [1.28, -3.58, 3.53], "O184": [-4.41, 1.92, 3.54], "Ge5": [-3.35, 3.18, 4.19], "Ge4": [-5.53, 0.75, 4.21]}, "end, those over 0.1 Å from the start": {"H203": [-0.17, 0.08, 1.73], "H202": [-1.16, -1.86, 0.77], "O188": [1.96, -0.06, -1.2], "Si100": [-1.42, -0.72, 1.65], "O192": [-2.6, -1.02, -1.24], "O140": [-2.6, 0.22, 1.05], "Si113": [-3.01, 0.35, -0.51], "Si106": [2.98, 0.65, -0.18], "O145": [0.79, 2.09, 3.12], "Ge8": [-0.1, 0.77, 3.98], "O150": [-1.8, -1.2, 3.16], "O168": [-1.63, -3.47, -1.39], "Si125": [-2.95, -2.58, -1.41], "O187": [3.47, -1.96, 2.89], "O135": [-3.79, -3.13, -0.12], "Si116": [-3.37, -3.87, 1.28], "Ge7": [-2.96, -2.31, 3.93], "O184": [-4.38, 1.94, 3.53], "Ge5": [-3.31, 3.18, 4.19], "Ge4": [-5.48, 0.75, 4.21]}}, "other_routes_in_r²SCAN": ["Its end relaxed to quite another structure.", "Its top lies 0.03 eV over the given one's, and in it Ge8–Si100 also breaks.", "Its top lies 0.03 eV over the given one's, and in it Ge8–Si100 also breaks and Si100–O184 also breaks."], "run_times": ["r²SCAN relaxation in our DFT code (201 atoms): 65 s on 16 vCPUs (AMD EPYC).", "r²SCAN single point with a search for lower states in our DFT code, 5 runs (200 to 202 atoms): 143 to 1,262 s each on 16 vCPUs (AMD EPYC, Intel Xeon).", "sketches of the reaction's routes from a model of springs: 2 s on 2 vCPUs (AMD EPYC).", "searches for saddles and their ends with a learned potential, and not DFT (202 atoms): 30 s on one shared H100.", "r²SCAN single point in our DFT code, 5 runs (202 atoms): 110 to 692 s each on 16 vCPUs (AMD EPYC, Intel Xeon).", "r²SCAN relaxation of a reaction's end in our DFT code, 6 runs (200 to 202 atoms): 186 to 1,777 s each on 16 vCPUs (AMD EPYC, AMD EPYC 9755, Intel Xeon).", "search of the reaction's routes with the learned potential PET-MAD (202 atoms): 934 s on 16 vCPUs (AMD EPYC).", "r²SCAN relaxation of a reaction's end in our DFT code, 5 runs (202 atoms): 24 to 41 s each on one H100.", "r²SCAN elastic band in our DFT code, 3 runs (202 atoms): 3,985 to 5,725 s each on 32 vCPUs (Intel Xeon).", "HSE06 relaxation in our DFT code (201 atoms): 404 s on 16 vCPUs (AMD EPYC).", "HSE06 single point with a search for lower states in our DFT code (201 atoms): 45 s on one H200.", "HSE06 relaxation of a reaction's end in our DFT code, 2 runs (202 atoms): 375 to 1,111 s each on 32 vCPUs (AMD EPYC, Intel Xeon).", "HSE06 elastic band in our DFT code (202 atoms): 13,484 s on 60 vCPUs (AMD EPYC).", "HSE06 single point with a search for lower states in our DFT code, 4 runs (200 to 202 atoms): 44 to 78 s each on one H100.", "HSE06 relaxation of a reaction's end in our DFT code (200 atoms): 22 s on one H100.", "HISS single point with a search for lower states in our DFT code, 4 runs (200 to 202 atoms): 54 to 71 s each on one H100.", "HISS single point with a search for lower states in our DFT code (201 atoms): 64 s on one H200.", "RPBE single point with a search for lower states in our DFT code, 5 runs (200 to 202 atoms): 206 to 804 s each on 16 vCPUs (AMD EPYC 9755, Intel Xeon).", "r²SCAN+rVV10 single point with a search for lower states in our DFT code, 5 runs (200 to 202 atoms): 224 to 737 s each on 16 vCPUs (AMD EPYC, AMD EPYC 9755, Intel Xeon).", "LC-ωPBE single point with a search for lower states in our DFT code, 5 runs (200 to 202 atoms): 75 to 120 s each on one H100.", "r²SCAN displacements of hydrogen in our DFT code, 3 runs (202 atoms): 1,170 to 2,042 s each on 16 vCPUs (AMD EPYC, AMD EPYC 9755, Intel Xeon)."]}